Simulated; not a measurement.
{"formula": "C3H4CdIN3S", "space_group": "P2_1/c", "property": "orbital make-up of the electronic states", "method": {"name": "r²SCAN+rVV10, with Löwdin's projections of the states", "program": "our DFT code", "known_error": "In our tests on 61 crystals, our DFT code and VASP agreed within 0.05 eV on a centre and 1 point on a share nine times in ten, but another choice of orbitals often changes a share by 10 to 60% of itself, and typically moves a centre by 0.1 eV, or by 0.3 for an early metal's d and 0.7 for a metal's p."}, "notes": ["Our DFT code projects the states on free atoms' orbitals, made orthogonal by Löwdin's method, and our own script averages over energy, so counts and shares are approximate.", "A shell's centre is the mean energy of the middle 80% of its filled states, over all its element's atoms, and its marks are the means around their 10% and 90% points. Its count includes its share of the bonds, so a formally empty shell has one too.", "In our tests against measurement (in arXiv:1505.05245 and arXiv:2007.11150), r²SCAN put the d states of Zn and Cd 1.6 to 3.2 eV too high.", "Energies are from the valence-band top, and states are counted down to −12 eV, or −17 for Cd 4d. A shell may have gaps between its marks, so its centre is a mean and needn't be a level. Weight in a distant band can pull a mark far out, and the centre too.", "The shares of the highest filled and the lowest empty state are means over any states that are degenerate with them. Those within 0.3 eV can differ, since a flatter band nearby can outweigh that state.", "The rest of the states lies in shells that aren't named, such as most elements' outer s, or in no orbital, as between the atoms. At the lowest empty state it is so large that the named shells are a poor description. Most metals' empty p shells aren't projected on, so their neighbours' counts and shares take in part of that weight.", "These states are calculated without spin–orbit coupling, which would split I 5p.", "The remaining notes are on the crystal's structure and ground state.", "The gap in r²SCAN+rVV10 is typically 20 to 30% too narrow, by our tests."], "caution": "Some of these results are doubtful; see the notes after them.", "values": {"filled_shells": {"Cd 4d": {"electrons_per_atom": 10.0, "centre_eV": -7.38, "lower_mark_eV": -7.9, "upper_mark_eV": -6.5}, "C 2p": {"electrons_per_atom": 2.6, "centre_eV": -5.72, "lower_mark_eV": -9.9, "upper_mark_eV": -2.3}, "N 2p": {"electrons_per_atom": 3.3, "centre_eV": -5.27, "lower_mark_eV": -10.3, "upper_mark_eV": -1.7}, "H 1s": {"electrons_per_atom": 0.7, "centre_eV": -5.96, "lower_mark_eV": -9.7, "upper_mark_eV": -3.2}, "S 3p": {"electrons_per_atom": 4.5, "centre_eV": -1.73, "lower_mark_eV": -5.3, "upper_mark_eV": -0.2}, "I 5p": {"electrons_per_atom": 5.6, "centre_eV": -0.72, "lower_mark_eV": -1.9, "upper_mark_eV": -0.2}}, "shares_within_0.3_eV_of_the_valence_band_top_percent": {"I 5p": 47, "S 3p": 33, "N 2p": 11, "C 2p": 4, "Cd 4d": 2, "the rest": 2}, "shares_within_0.3_eV_of_the_conduction_band_bottom_percent": {"N 2p": 31, "C 2p": 26, "I 5p": 3, "S 3p": 2, "H 1s": 1, "the rest": 37}, "shares_of_the_highest_filled_state_percent": {"S 3p": 40, "N 2p": 24, "I 5p": 19, "C 2p": 12, "Cd 4d": 2, "the rest": 2}, "shares_of_the_lowest_empty_state_percent": {"N 2p": 21, "C 2p": 18, "I 5p": 4, "H 1s": 3, "S 3p": 2, "the rest": 52}}, "structure": {"cell": {"a": 6.955, "b": 9.993, "c": 12.83, "beta": 117.94}, "sites": [["Cd", "4e", 0.1635, 0.0649, 0.4029], ["C", "4e", 0.2451, 0.7489, 0.6524], ["C", "4e", 0.3758, 0.7044, 0.0323], ["C", "4e", 0.4601, 0.0954, 0.8365], ["N", "4e", 0.1391, 0.6462, 0.0912], ["N", "4e", 0.2202, 0.6166, 0.015], ["N", "4e", 0.3938, 0.7095, 0.6193], ["H", "4e", 0.2207, 0.701, 0.7205], ["H", "4e", 0.3007, 0.1246, 0.8251], ["H", "4e", 0.4497, 0.0652, 0.7526], ["H", "4e", 0.4764, 0.5125, 0.601], ["S", "4e", 0.4759, 0.2883, 0.0432], ["I", "4e", 0.0699, 0.0936, 0.1738]], "relaxed_in": "r²SCAN+rVV10", "starting_structure": "a measured one from the Crystallography Open Database"}, "ground_state": {"method": "r²SCAN+rVV10", "program": "our DFT code", "energy_above_hull_meV_per_atom": 226, "magnetic_order": "none"}, "notes_on_the_results": {"notes": ["What a shell has below the lowest energy that is counted, as in the 2s bands of N, O and F, is left out, so its count can be short. That limit may run through a band here, so the marks and centres of N 2p may depend on it."]}, "run_times": {"this_property": ["Our DFT code, r²SCAN+rVV10 single point with density of states (52 atoms, 36 k-points, 240-point k-mesh for the density of states): 2.2 min on 16 vCPUs (AMD EPYC)."]}}